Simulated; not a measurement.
{"formula": "ZnO", "crystal": "ZnO", "space_group": "P6_3mc", "property": "how much a point defect lowers the lattice thermal conductivity", "of": {"defect": "F on O's site", "site": "2b (0.3333, 0.6667, 0.3793)", "charge": 1, "unpaired_electrons": 0, "guest's_distance_from_that_site_in_r²SCAN_Å": 0.01, "masses_amu": {"F": 19.0, "O": 16.0}, "1e20_per_cm3_as_percent_of_the_atoms": 0.12}, "series": ["Defects on O's site in ZnO, at a charge of +1, as scatterers of heat", "F on O's site in ZnO, at each charge, as a scatterer of heat", "F on O's site in different crystals, at a charge of +1, as a scatterer of heat"], "method": {"programs": "VASP 6.6.1 for the forces, phono3py 4.13 for three-phonon scattering and the Boltzmann equation, FourPhonon 1.3 for four-phonon scattering, and our own scripts for the sum over the three lowest branches, isotope scattering (by Tamura's formula), relaxations, force constants and T-matrix", "steps": ["The defect's spin and starting structure were taken from a separate search of ours in VASP, among several structures. By that search's energies in r²SCAN, set against HSE06's band edges, this is its stable charge for Fermi levels from 0 to 2.51 eV above the valence-band top, in a gap of 2.54 eV.", "It was relaxed in r²SCAN in supercells of 72 and 192 sites, and from r²SCAN's structure in HSE06 and in PBEsol in 72, each at that method's own lattice constants, in a uniform background charge. Since one k-point can distort a defect in the small supercell, r²SCAN relaxed it there with 3 symmetric ones, and the force that one alone then leaves was taken out of the other two methods' relaxations. Its distances and stretching constants are given for the large supercell in r²SCAN, and for the small one in the other two.", "In each of those, force constants were calculated for the guest and its first neighbours, and for any far-moved or spin-bearing atoms and their neighbours, by moves of ±0.02 Å, with symmetry used for equivalent atoms. In r²SCAN's small supercell that was done for the nearest 18 atoms, out to about the second neighbours, and every method takes the outer ones' part from there. HSE06 and PBEsol take the change from the small supercell to the large one from r²SCAN. Further out, to about 9 Å, the change in the force constants comes from the defect's strain and the pure crystal's third-order constants.", "Each phonon's rate of scattering is the T-matrix's, which holds to all orders for one defect in an endless crystal (after Mingo and others, 2010). It's averaged over the defect's orientations, multiplied by the concentration, and added to the phonon's other rates. A rate that is given for a frequency is a weighted mean over the phonons within about 12% of it, each scaled to it as the fourth power (or within about 20% and as the square, for the pure crystal's). So near a sharp resonance it can be far from the rate at that very frequency. Mass and bonds interfere, so their separate parts don't add up to the whole. A resonance here is a frequency at which one scattering channel's phase shift rises through an odd multiple of π/2, where that channel scatters as strongly as it can. It may be sharp or very broad, and is counted only if the shift goes on by at least 0.1π before it falls back. The shifts are found with the crystal's spectrum smoothed over about 0.2% of its highest frequency, so a resonance that needs a sharper feature of that spectrum, such as a flat band's edge, isn't counted. In 200 tests on coarser grids of frequencies and wavevectors, 96% gave the same result within 3%. In the others the lowest resonance moved by up to 60%, or was found on only one grid.", "The pure crystal was relaxed in each method, at 0 K and with no thermal expansion. HSE06's was relaxed in r²SCAN with the hybrid's change in the forces and stress added, as found in a supercell of 72 atoms.", "Its harmonic force constants come from moving each atom by ±0.02 Å, in r²SCAN in a supercell of 192 atoms. HSE06's and PBEsol's are those, plus the method's own difference from r²SCAN in 72 atoms. Each supercell has one k-point, away from Γ, and a cutoff of 420 eV. The dipoles' long-range part has VASP's Born charges in PBEsol, and the electronic permittivity in r²SCAN from our DFT code. It's multiplied by 1.09 in HSE06 and 0.88 in PBEsol, as fitted to their distant force constants.", "Its third- and fourth-order constants were fitted to the forces in small, randomly shaken supercells, in r²SCAN and in PBEsol. HSE06 has no fit of its own. It takes r²SCAN's, with the third order multiplied by 0.94, the ratio of the two methods' cubic forces in one shaken supercell.", "The conductivity is the lattice's alone, with three-phonon, four-phonon and natural isotope scattering, and is a mean over directions unless one is named. Relaxation times were summed over a mesh of 10,625 wavevectors, except in the three lowest branches, which our own script summed over 6,000 distinct ones that crowd towards Γ. There the three- and four-phonon rates are interpolated, with the three-phonon ones near Γ calculated on meshes two and four times as fine. For longer waves than were calculated, both are taken to fall as the square of the frequency. What the full solution of the Boltzmann equation adds to the relaxation times' result was taken from a mesh of 2,025 wavevectors, and the tunnelling between branches was added."], "known_error": "This method missed our pass mark against measurements at 300 K. For 11 impurities that give few free carriers, r²SCAN's added thermal resistivity is typically off by a factor of 1.6, either way, where the mark was 1.5. The worst three are off by 2.5 to 3, and the conductivity itself typically by 22%. Of 21 pairs of their samples that differ clearly, 15 are in the right order. A twelfth impurity gave no result. No oxide is in that check. It's much worse for dopants that give free carriers. For five in Si, 3C-SiC and GaN, the measured added resistivity is typically four times r²SCAN's, and can be far more, probably because the carriers' own scattering is left out. So these values aren't those of a crystal with that many free carriers. The change in the force constants is cut off beyond the nearest atoms, in every method alike. Against r²SCAN's own forces for a frozen sound wave, on ten dopants, that put the bonds' part of the scattering off by about 10% in the middle of the acoustic band, and by a typical factor of 1.5 (2.7 at worst) at the lowest frequencies tested, either way. Against published calculations of 12 defects, r²SCAN's added resistivity is within 40% for nine. For three shallow dopants it's about two to four times smaller than theirs, which we haven't explained."}, "results": {"r²SCAN": {"mean_conductivity_at_300_K_without_free_carriers_W_per_m_K": {"pure": 45.6, "1e17 per cm³": 45.6, "1e18 per cm³": 45.5, "1e19 per cm³": 44.5, "1e20 per cm³": 37.6, "1e21 per cm³": 20.3}, "defects_per_cm3_that_lower_it_by": {"a tenth": 4.9e+19, "half": 7.2e+20}, "with_1e20_defects_per_cm3": {"fall_at_300_K_percent": 17, "added_thermal_resistivity_at_300_K_m_K_per_kW": 4.7, "conductivity_at_300_K_with_part_of_the_scattering_W_per_m_K": {"the change of mass alone": 45.6, "the change of the bonds alone": 37.7}, "other_conductivities_W_per_m_K": {"across c, at 300 K": {"pure": 44.1, "with_defects": 36.7}, "along c, at 300 K": {"pure": 48.6, "with_defects": 39.4}, "at 200 K": {"pure": 77.9, "with_defects": 58.8}, "at 400 K": {"pure": 31.5, "with_defects": 27.3}, "at 600 K": {"pure": 18.9, "with_defects": 17.2}, "with boundaries that limit free paths to 20 nm, at 300 K": {"pure": 11.0, "with_defects": 9.83}, "with boundaries that limit free paths to 100 nm, at 300 K": {"pure": 22.2, "with_defects": 18.5}, "with boundaries that limit free paths to 1000 nm, at 300 K": {"pure": 36.3, "with_defects": 29.5}}, "below_which_half_of_the_heat_is_carried_by_relaxation_times_at_300_K": {"frequency_THz": {"pure": 2.4}, "free_path_nm": {"pure": 98}}, "mean_scattering_rates_of_phonons_at_300_K_per_ns": {"1.5 THz": {"by_the_defects": 0.6, "by_their_mass_alone": 0.0017, "by_their_bonds_alone": 0.59, "in_the_pure_crystal": 14}, "2 THz": {"by_the_defects": 3.2, "by_their_mass_alone": 0.0053, "by_their_bonds_alone": 3.1, "in_the_pure_crystal": 22}, "3 THz": {"by_the_defects": 32, "by_their_mass_alone": 0.043, "by_their_bonds_alone": 32, "in_the_pure_crystal": 72}, "4 THz": {"by_the_defects": 26, "by_their_mass_alone": 0.037, "by_their_bonds_alone": 26, "in_the_pure_crystal": 120}}}, "lowest_resonance": {"frequency_THz": 5.6}, "the_guest's_neighbours": [{"to": "3 Zn", "distance_Å": 2.17, "stretching_constant_eV_per_Å2": 0.8}, {"to": "1 Zn", "distance_Å": 2.19, "stretching_constant_eV_per_Å2": 0.5}], "O's_neighbours_in_the_pure_crystal": [{"to": "3 Zn", "distance_Å": 1.97, "stretching_constant_eV_per_Å2": 6.0}, {"to": "1 Zn", "distance_Å": 1.98, "stretching_constant_eV_per_Å2": 5.6}], "principal_stiffnesses_against_moving_that_atom_alone_eV_per_Å2": {"F": [4.1, 4.4, 4.4], "O in the pure crystal": [12.5, 13.2, 13.2]}}, "HSE06": {"mean_conductivity_at_300_K_without_free_carriers_W_per_m_K": {"pure": 51.5, "1e17 per cm³": 51.5, "1e18 per cm³": 51.4, "1e19 per cm³": 50.2, "1e20 per cm³": 42.1, "1e21 per cm³": 23.3}, "defects_per_cm3_that_lower_it_by": {"a tenth": 4.5e+19, "half": 7.4e+20}, "with_1e20_defects_per_cm3": {"fall_at_300_K_percent": 18, "added_thermal_resistivity_at_300_K_m_K_per_kW": 4.3, "conductivity_at_300_K_with_part_of_the_scattering_W_per_m_K": {"the change of mass alone": 51.5, "the change of the bonds alone": 42.3}, "other_conductivities_W_per_m_K": {"across c, at 300 K": {"pure": 50.4, "with_defects": 41.8}, "along c, at 300 K": {"pure": 53.7, "with_defects": 42.9}, "at 200 K": {"pure": 88.8, "with_defects": 66.5}, "at 400 K": {"pure": 35.4, "with_defects": 30.4}, "at 600 K": {"pure": 21.1, "with_defects": 19.1}, "with boundaries that limit free paths to 20 nm, at 300 K": {"pure": 11.0, "with_defects": 9.68}, "with boundaries that limit free paths to 100 nm, at 300 K": {"pure": 22.6, "with_defects": 18.5}, "with boundaries that limit free paths to 1000 nm, at 300 K": {"pure": 39.1, "with_defects": 31.2}}, "below_which_half_of_the_heat_is_carried_by_relaxation_times_at_300_K": {"frequency_THz": {"pure": 2.3}, "free_path_nm": {"pure": 140}}, "mean_scattering_rates_of_phonons_at_300_K_per_ns": {"1.5 THz": {"by_the_defects": 0.48, "by_their_mass_alone": 0.0015, "by_their_bonds_alone": 0.47, "in_the_pure_crystal": 11}, "2 THz": {"by_the_defects": 2.6, "by_their_mass_alone": 0.0045, "by_their_bonds_alone": 2.6, "in_the_pure_crystal": 18}, "3 THz": {"by_the_defects": 37, "by_their_mass_alone": 0.035, "by_their_bonds_alone": 37, "in_the_pure_crystal": 66}, "4 THz": {"by_the_defects": 32, "by_their_mass_alone": 0.035, "by_their_bonds_alone": 32, "in_the_pure_crystal": 130}}}, "lowest_resonance": {"frequency_THz": 2.9}, "the_guest's_neighbours": [{"to": "3 Zn", "distance_Å": 2.17, "stretching_constant_eV_per_Å2": 0.6}, {"to": "1 Zn", "distance_Å": 2.23, "stretching_constant_eV_per_Å2": 0.0}], "O's_neighbours_in_the_pure_crystal": [{"to": "3 Zn", "distance_Å": 1.98, "stretching_constant_eV_per_Å2": 5.6}, {"to": "1 Zn", "distance_Å": 1.99, "stretching_constant_eV_per_Å2": 5.2}], "principal_stiffnesses_against_moving_that_atom_alone_eV_per_Å2": {"F": [3.9, 4.4, 4.4], "O in the pure crystal": [12.5, 13.2, 13.2]}}, "PBEsol": {"mean_conductivity_at_300_K_without_free_carriers_W_per_m_K": {"pure": 44.0, "1e17 per cm³": 43.9, "1e18 per cm³": 43.8, "1e19 per cm³": 42.9, "1e20 per cm³": 36.4, "1e21 per cm³": 19.9}, "defects_per_cm3_that_lower_it_by": {"a tenth": 4.9e+19, "half": 7.6e+20}, "with_1e20_defects_per_cm3": {"fall_at_300_K_percent": 17, "added_thermal_resistivity_at_300_K_m_K_per_kW": 4.8, "conductivity_at_300_K_with_part_of_the_scattering_W_per_m_K": {"the change of mass alone": 43.9, "the change of the bonds alone": 36.5}, "other_conductivities_W_per_m_K": {"across c, at 300 K": {"pure": 42.8, "with_defects": 35.7}, "along c, at 300 K": {"pure": 46.3, "with_defects": 37.7}, "at 200 K": {"pure": 75.2, "with_defects": 57.0}, "at 400 K": {"pure": 30.4, "with_defects": 26.4}, "at 600 K": {"pure": 17.9, "with_defects": 16.4}, "with boundaries that limit free paths to 20 nm, at 300 K": {"pure": 10.4, "with_defects": 9.2}, "with boundaries that limit free paths to 100 nm, at 300 K": {"pure": 20.8, "with_defects": 17.3}, "with boundaries that limit free paths to 1000 nm, at 300 K": {"pure": 34.5, "with_defects": 28.1}}, "below_which_half_of_the_heat_is_carried_by_relaxation_times_at_300_K": {"frequency_THz": {"pure": 2.2}, "free_path_nm": {"pure": 110}}, "mean_scattering_rates_of_phonons_at_300_K_per_ns": {"1.5 THz": {"by_the_defects": 0.64, "by_their_mass_alone": 0.0018, "by_their_bonds_alone": 0.63, "in_the_pure_crystal": 13}, "2 THz": {"by_the_defects": 3.9, "by_their_mass_alone": 0.0057, "by_their_bonds_alone": 3.8, "in_the_pure_crystal": 22}, "3 THz": {"by_the_defects": 31, "by_their_mass_alone": 0.044, "by_their_bonds_alone": 31, "in_the_pure_crystal": 77}, "4 THz": {"by_the_defects": 23, "by_their_mass_alone": 0.034, "by_their_bonds_alone": 23, "in_the_pure_crystal": 120}}}, "lowest_resonance": {"frequency_THz": 5.4}, "the_guest's_neighbours": [{"to": "3 Zn", "distance_Å": 2.16, "stretching_constant_eV_per_Å2": 0.8}, {"to": "1 Zn", "distance_Å": 2.2, "stretching_constant_eV_per_Å2": 0.5}], "O's_neighbours_in_the_pure_crystal": [{"to": "4 Zn", "distance_Å": 1.97, "stretching_constant_eV_per_Å2": 5.6}], "principal_stiffnesses_against_moving_that_atom_alone_eV_per_Å2": {"F": [3.9, 4.2, 4.2], "O in the pure crystal": [12.1, 12.6, 12.6]}}}, "agreement": "At 300 K, 1e20 of these defects per cm³ lower the mean conductivity by 17% in r²SCAN, 18% in HSE06 and 17% in PBEsol. So the methods agree closely on the added resistivity, whose largest value is 1.10 times the smallest. Beside that of the O that it replaces, the guest's mean stiffness is 67% lower in r²SCAN, 68% lower in HSE06 and 67% lower in PBEsol. In every method the change of the bonds alone scatters more than that of mass. The lowest resonance is at 5.6 THz in r²SCAN, 2.9 THz in HSE06 and 5.4 THz in PBEsol.", "structure": {"host": {"cell_in_Å": {"r²SCAN": {"a": 3.241, "c": 5.22}, "HSE06": {"a": 3.255, "c": 5.244}, "PBEsol": {"a": 3.236, "c": 5.225}}, "sites_in_r²SCAN": [["Zn", "2b", 0.3333, 0.6667, -0.0003], ["O", "2b", 0.3333, 0.6667, 0.3793]], "starting_structure": "a measured one from the Crystallography Open Database"}, "the_guest's_place_in_r²SCAN_as_fractions_of_the_cell": [0.333, 0.667, 0.381], "nearby_atoms_in_r²SCAN_in_Å_from_the_guest_with_x_along_a_and_y_in_the_plane_of_a_and_b": [["F", 0.0, 0.0, 0.0], ["Zn", 1.78, -1.03, 0.68], ["Zn", 0.0, 2.06, 0.68], ["Zn", -1.78, -1.03, 0.68], ["Zn", 0.0, 0.0, -2.19], ["O", 1.62, -0.93, 2.6], ["O", 0.0, 1.87, 2.6], ["O", -1.61, -0.93, 2.6], ["O", 1.63, -0.94, -2.6], ["O", 0.0, 1.88, -2.6], ["O", -1.63, -0.94, -2.6], ["O", -1.63, 2.8, -0.02], ["O", 1.61, -2.81, -0.02], ["O", 3.24, 0.01, -0.02], ["O", 1.63, 2.8, -0.02], ["O", -3.24, 0.01, -0.02], ["O", -1.61, -2.81, -0.02], ["Zn", 0.0, 0.0, 3.25]]}, "notes": {"on all the methods": ["These values are for this defect alone, spread at random, with no clusters or precipitates. The higher concentrations may be far more than the crystal can dissolve.", "A charged defect comes with free carriers or with other defects that balance its charge, and their own scattering is left out, as is any heat that carriers conduct. For a shallow dopant, the free carriers can scatter more than the dopant does.", "The charge's pull on the ions is included only within the supercell. In 16 tests in r²SCAN, carrying it on to 11 Å by Coulomb's law typically raised the added resistivity by about 10% (from −4 to +21%), so it's probably a little low here, unless other charges screen that pull. The rates at the lowest frequencies typically rose by half, and at most nearly threefold, while some others fell. In 56 more tests it moved the lowest resonance by over 10% in about a tenth, and at most by a factor of two.", "Spin–orbit coupling is left out.", "In r²SCAN, the added resistivity at 1e20 per cm³ changes by 3.5% without the finest mesh of wavevectors, by relaxation times, and by 6.5% if the second neighbours' own force constants come from the strain alone.", "The pure crystal's own force constants and scattering rates were calculated once beforehand, in 715 core-hours, which the runs below leave out.", "VASP prints its BRMIX warning once in a charged cell's first, rough run, since that starts from neutral atoms' density. That one is harmless."]}, "run_times": ["r²SCAN relaxation in VASP, 4 runs (72 to 192 atoms): 406 to 3,314 s each on 32 vCPUs (AMD EPYC).", "r²SCAN relaxation in VASP (72 atoms): 172 s on 16 vCPUs (AMD EPYC).", "r²SCAN force constants in VASP, 2 runs (72 atoms): 2,379 to 3,969 s each on 16 vCPUs (AMD EPYC).", "the change in the force constants, and the supercell's stability, 8 runs: 1 to 2 s each on 4 vCPUs (AMD EPYC).", "r²SCAN force constants in VASP, 3 runs (192 atoms): 3,305 to 3,532 s each on 32 vCPUs (AMD EPYC, Intel Xeon).", "the T-matrix, and the Boltzmann equation in phono3py, 3 runs: 173 to 271 s each on 16 vCPUs (AMD EPYC, Intel Xeon).", "the scattering's phase shifts, for any resonances, 3 runs: 67 to 76 s each on 16 vCPUs (Intel Xeon).", "HSE06 relaxation in VASP (72 atoms): 626 s on 32 vCPUs (Intel Xeon).", "HSE06 force constants in VASP, 3 runs (72 atoms): 1,481 to 1,756 s each on 32 vCPUs (AMD EPYC, Intel Xeon).", "PBEsol relaxation in VASP (72 atoms): 149 s on 16 vCPUs (Intel Xeon).", "PBEsol force constants in VASP (72 atoms): 1,011 s on 16 vCPUs (AMD EPYC)."]}